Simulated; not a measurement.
{"formula": "Ag2GeS3", "space_group": "Cmc2_1", "property": "relaxed structure and ground state", "method": {"name": "B3LYP", "program": "dft", "in_general": "The crystal is relaxed with density functional theory in a plane-wave PAW code, using B3LYP, a hybrid functional that was fitted to molecules, with a fifth of exact exchange, with spin. DFT starts from a learned potential's guess (PET-MAD or PET-OMat) where that lies near the starting structure, and from the starting structure too where the guess goes far. A few collinear magnetic orders are tried wherever a moment survives, and the relaxation keeps the starting symmetry unless such an order lowers it. All this is at 0 K, for perfectly ordered crystals, without zero-point energy, spin–orbit coupling, a Hubbard U or long-range dispersion forces. Here r²SCAN relaxes each crystal first and searches its magnetic orders. B3LYP then relaxes it again on a coarser k-mesh, and its energy is corrected to the usual mesh by the change that r²SCAN shows between the two. In HSE06, where we tested it, that leaves an error of about 2 meV per atom in an insulator, and up to 20 in a metal. Where both functionals give a crystal no moments and a gap of over 0.15 eV, and r²SCAN shows that the coarser mesh displaces its structure, that is corrected in the same way."}, "values": {"volume_Å3_per_atom": 24.09, "density_g_per_cm3": 4.42, "formation_energy_eV_per_atom": -0.333, "band_gap_eV": 1.8, "least_direct_gap_eV": 1.94, "magnetic_order": "none"}, "structure": {"cell": {"a": 12.222, "b": 7.192, "c": 6.578}, "sites": [["Ag", "8b", 0.1605, 0.1486, 0], ["Ge", "4a", 0, 0.3423, 0.4717], ["S", "4a", 0, 0.3618, 0.8333], ["S", "8b", 0.1522, 0.1974, 0.3905]], "relaxed_in": "B3LYP", "starting_structure": "a calculated one from the Materials Project", "before_relaxation": {"space_group": "Cmc2_1", "cell": {"a": 11.824, "b": 7.03, "c": 6.446}, "sites": [["Ag", "8b", 0.1554, 0.1498, 0], ["Ge", "4a", 0, 0.3392, 0.4721], ["S", "4a", 0, 0.3598, 0.8358], ["S", "8b", 0.1563, 0.1938, 0.3896]]}}, "notes_on_the_results": {"notes": ["Relaxed Ag₂GeS₃: space group Cmc2_1, 12 atoms in the primitive cell, 24.09 Å³ per atom, 4.42 g/cm³", "Neighbours: Ag has 4 S (2 at 2.59, 1 at 2.64 and 1 at 2.72 Å) [AgS₄ tetrahedron, angles 104 to 114°]. Ge has 4 S (2 at 2.20, 1 at 2.31 and 1 at 2.38 Å) [GeS₄ tetrahedron, angles 106 to 116°]. S1 has 2 Ge at 2.31 and 2.38 Å (117° apart) and 2 Ag at 2.72 Å. S2 has 1 Ge at 2.20 Å and 3 Ag (2 at 2.59 and 1 at 2.64 Å). The shortest Ag–Ag distance is 3.92 Å, Ag–Ge 3.93 Å and Ge–Ge 3.99 Å.", "Formation energy: −0.333 eV per atom, from fcc Ag (space group Fm-3m), Ge (space group Fd-3m) and orthorhombic S₈ (space group Fddd).", "Magnetism: no moments. No lower state with moments came from a search in r²SCAN, or from a start with high spins in B3LYP.", "r²SCAN had relaxed the crystal to 22.36 Å³ per atom.", "Band gap (B3LYP): 1.80 eV, indirect, from a point near k = (1, 0.21, 0) to Γ. The least direct gap is 1.94 eV, at Γ. On this structure r²SCAN's gap is 0.85 eV, and its least direct gap is 1.04 eV. Here k is in the reciprocal axes of the conventional cell."]}, "run_times": {"this_calculation": ["r²SCAN single point, 5 runs (12 atoms): from 17 s (160 k-points) to 50 s (192 k-points) on 4 vCPUs (Intel Xeon), summing to 2.4 min.", "r²SCAN relaxation (12 atoms, 72 k-points, 6 steps): 10 s on 16 vCPUs (Intel Xeon).", "B3LYP single point, 3 runs (12 atoms): from 35 s (36 k-points) to 64 s (36 k-points, spin-polarised) on 16 vCPUs (Intel Xeon), summing to 2.3 min.", "B3LYP single point, 2 runs (12 atoms, 36 k-points): 1.7 min and 2.3 min (spin-polarised) on 16 vCPUs (Intel Xeon).", "PBEsol+U single point (12 atoms, 3×3×3 k-mesh, spin-polarised): 8 s on 4 vCPUs (Intel Xeon).", "B3LYP relaxation (12 atoms, 36 k-points, 7 steps): 68 s on 16 vCPUs (Intel Xeon).", "r²SCAN single point with band energies (12 atoms, 96 k-points, bands at 92 k-points): 16 s on 16 vCPUs (Intel Xeon).", "r²SCAN single point with band energies (12 atoms, 96 k-points, bands at 16 k-points): 33 s on 4 vCPUs (Intel Xeon).", "B3LYP single point with band energies (12 atoms, 64 k-points, bands at 2 k-points): 93 s on 16 vCPUs (Intel Xeon).", "Together these used 2.7 vCPU-hours."]}}